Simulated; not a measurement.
{"formula": "LiNpF5", "space_group": "C2/c", "property": "magnetic ground state among collinear orders", "method": {"name": "r²SCAN", "program": "dft", "known_error": "On compounds of Ce, Yb and the actinides in our tests, it told rightly whether a magnet has a net moment or is an antiferromagnet in 29 of 41, and gave moments to 30 of 43 that have no magnetic order."}, "notes": ["The moments are spins alone, and a site's is that within a sphere whose radius is about 0.4 of its atom's shortest bond.", "The values with spin–orbit coupling rest on a further run, with no atom moved and the spins started along c. All the others leave it out. A small change in an actinide's spin doesn't show that the coupling matters little.", "A partly filled 5f shell has several states in r²SCAN, and a calculation can end in one that is up to 0.1 eV per atom above the lowest, with another gap and another ranking of the magnetic orders.", "The moments on neptunium are the spins alone, without the orbital moment, which opposes the spin and is usually as large or larger. The real moments on neptunium, and their order, may be quite different, or they may vanish.", "r²SCAN puts the filled 5f levels of neptunium too high and the empty ones too low, so the real gap may be much wider than r²SCAN's, as it was by 1.5 to 2 eV in our tests of three dioxides.", "With spin–orbit coupling a gap in r²SCAN is usually too narrow, so it needn't be nearer the real one than the gap without."], "caution": "Some of these results are doubtful; see the notes after them.", "structure": {"cell": {"a": 8.798, "b": 7.229, "c": 8.527, "beta": 119.71}, "sites": [["Li", "4e", 0, 0.1835, 0.25], ["Np", "4c", 0.25, 0.25, 0], ["F", "4e", 0, 0.6648, 0.25], ["F", "8f", 0.1279, 0.2978, 0.1593], ["F", "8f", 0.1484, 0.0246, 0.438]], "relaxed_in": "r²SCAN", "starting_structure": "a calculated one from the Alexandria database"}, "values": {"magnetic_order": "antiferromagnetic", "kind_of_order_is_decided_in_this_method": true, "net_moment_μB_per_formula_unit": 0.0, "site_moments_μB": {"Np": [2.54, -2.54]}, "with_spin_orbit": {"sizes_of_spin_moments_μB": {"Np": 2.42}}, "without_it_on_the_same_k_points": {"sizes_of_spin_moments_μB": {"Np": 2.54}}, "list_of_orders": [{"order": "spins opposed in all of the Np–Np pairs at 4.35 Å, half at 5.59 Å and half at 5.69 Å", "energy_meV_per_magnetic_atom": -0.7}, {"order": "spins opposed in all of the Np–Np pairs at 4.35 Å, none at 5.59 Å and all at 5.69 Å", "energy_meV_per_magnetic_atom": -0.7}, {"order": "the ground state's order (spins opposed in all of the Np–Np pairs at 4.35 Å, all at 5.59 Å and none at 5.69 Å)", "energy_meV_per_magnetic_atom": -0.7}, {"order": "spins opposed in half of the Np–Np pairs at 4.35 Å, half at 5.59 Å and half at 5.69 Å", "energy_meV_per_magnetic_atom": -0.3}, {"order": "parallel spins", "energy_meV_per_magnetic_atom": 0}]}, "ground_state": {"method": "r²SCAN", "program": "dft", "energy_above_hull_meV_per_atom": 88}, "notes_on_the_results": {"notes": ["By their coarse meshes of k-points, the list's energies can be several meV off.", "The lowest orders that were compared lie within 1 meV per magnetic atom of each other, so in this method the crystal would order only below about 10 K, if at all, unless other pairs of spins couple more strongly.", "The crystal lies 88 meV per atom above another structure of this formula, one from OQMD in space group I4_1/a.", "Spins are opposed in all of the Np–Np pairs at 4.35 Å and in all at 5.59 Å. The spins form alternating (001) layers, 3.7 Å apart. The pairs that F bridges at over 140° are Np–F–Np at 4.35 Å (148°), all opposed.", "This is the lowest state found from ten collinear starts. The list's distances and energies, per Np, are from rougher runs with fewer k-points, on the structure relaxed from parallel spins. With the full k-points, and relaxed only where that promised a gain, this state lies 0.6 meV per Np below parallel spins. Relaxing this order promised next to no gain, so its structure is the one to which the parallel start relaxed. The list leaves out further states, from −0.3 up."]}}